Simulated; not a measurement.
{"formula": "CuAgZn6", "space_group": "P-6m2", "property": "electric field gradients and quadrupole couplings", "method": {"name": "r²SCAN", "program": "dft", "known_error": "In our tests on 74 crystals, 83 quadrupole couplings of various elements lay typically 10% from the measured ones, and within 25% four times in five, though small ones can be far off."}, "caution": "Some of these results are doubtful; see the notes after them.", "structure": {"cell": {"a": 5.465, "c": 4.325}, "sites": [["Cu", "1a", 0, 0, 0], ["Ag", "1d", "1/3", "2/3", 0.5], ["Zn", "3j", 0.5037, 0.4963, 0], ["Zn", "3k", 0.8378, 0.1622, 0.5]], "relaxed_in": "r²SCAN", "starting_structure": "a calculated one from the Open Quantum Materials Database"}, "values": {"sites": null}, "ground_state": {"method": "r²SCAN", "program": "dft", "energy_above_hull_meV_per_atom": 17, "magnetic_order": "none"}, "notes_on_the_results": {"notes": ["The gradients are for atoms at rest. Vzz is the tensor's principal value of largest size, in 10²¹ V/m², and η its asymmetry. C_Q is the size of eQVzz/h, for ⁶³Cu, which has spin 3/2 and Q = −220 mb (Stone, IAEA, INDC(NDS)-0833, 2021). A site's number counts its element's sites in the structure's order. None is given as a value, since a gradient at Cu didn't settle.", "The gradient at Cu didn't settle, since its Vzz of about −0.08 changes by 0.05 on a coarser mesh of k-points.", "Vzz at other sites: Ag −0.30, Zn1 +0.51, Zn2 −0.61.", "At another element's site that isn't called unsure, a coarser mesh of k-points may change the gradient by up to a quarter, or by 0.04 × 10²¹ V/m² where it is small."]}, "run_times": {"this_property": ["r²SCAN single point with electric field gradients (8 atoms, 4,275 k-points): 24 s on 16 vCPUs (AMD EPYC).", "r²SCAN single point with electric field gradients (8 atoms, 2,160 k-points): 49 s on 4 vCPUs (AMD EPYC).", "Together these used 9.7 vCPU-minutes."]}}